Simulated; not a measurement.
{"film": "amorphous In–Ga–Zn oxide (In:Ga:Zn = 2:1:3)", "defect": "one added H", "method": "Plane-wave PAW DFT in VASP 6.6.1, with the potentials In_d, Ga_d_GW, Zn, O and H, at 450 eV, in a periodic amorphous cell of about 72 metal atoms, made self-consistent at the one k-point (¼, ¼, ¼). Each run begins with a rough one in PBEsol, which in a charged cell gives a BRMIX warning, as it starts from neutral atoms. Every run is a single point at a structure that r²SCAN relaxed in our DFT code, in a cell that a learned potential had quenched. A defect's structure is a minimum from a search about one site. It needn't be the lowest there, nor its charge the stable one. The cell has one defect for about 100 O, and a uniform background cancels any charge. Its O are matched to the perfect film's by the least movement, which also names any vacant site, and a distance from the defect is from the nearest of that site and its H. r²SCAN and LAK are meta-GGAs, and HSE06 is a screened hybrid. A hyperfine coupling, as ESR or ENDOR sees it, is between the cell's one unpaired electron and a nucleus, with the atoms at rest, scalar relativity and no spin–orbit coupling. It has an isotropic (Fermi contact) part and a dipolar one, and its principal values include both. The core's polarisation is included for O, and left out for the metals. The nuclear g-factors are 5.586 for ¹H, −0.758 for ¹⁷O, 1.231 for ¹¹⁵In, 1.344 for ⁶⁹Ga and 0.350 for ⁶⁷Zn, from PySCF's table. An atom's spin is that within its own sphere, so the atoms' spins add up to less than one, and H's small sphere holds only about 37% of a neutral H atom's. The spread is the share of the atoms over which the spin lies, by the participation ratio of their spins' sizes. The pattern's standard deviation is that in field of all the ESR lines together, resolved splittings included, from the couplings of all the cell's In, Ga and H, taken as those isotopes, over all directions, at a g of 2 and in a much greater field. It isn't one line's width, and where one nucleus gives most of it, ESR may see separate lines. In, Ga and Zn count as bonded to O within 2.65, 2.35 and 2.5 Å, and to H within 2.45, 2.2 and 2.25, and H to O within 1.3.", "film's_making": "The film is modelled by 7 cubic, periodic and stoichiometric cells of 162 atoms, with no surface and no hydrogen of their own. A learned potential cooled each from a melt, at 10 K/ps from 1,900 to 700 K, at no pressure. 3 more of this film's cells were dropped for beginning to crystallise. r²SCAN relaxed the cells to zero pressure, though a cube keeps a shear stress of about 1 GPa, and aged them: it put a vacancy (neutral, and +2) or a proton at each O, or a hydride beside each metal atom, relaxed, undid that and relaxed again, and kept any form that was over 0.04 eV lower with no O–O or metal–metal bond. A wider search can still find lower ones. A sputtered or ALD film isn't made so, and its structure may differ.", "known_errors": "Such a form is almost never the stable one, and many sites have none. Of about 2,100, 99% lay over the mean of the two neighbouring charges in HSE06, and a neutral H atom by 1.7 to 3.2 eV. In eight small radicals in r²SCAN, each element's largest principal values were on average within 3% of those of PySCF with all electrons. In another, whose spin lies in a p orbital of O, r²SCAN's isotropic part there was 50% too large, and HSE06's 4%. At a Zn with spin in its d shell, the core's term that is left out can exceed the isotropic coupling. In six defects' cells in r²SCAN, four k-points moved the largest isotropic coupling by at most 3%, though in three the gap closed, so a larger cell, which wasn't tried, might not hold the electron so. LAK's and HSE06's values are at r²SCAN's structure, and would differ at their own. No second code has repeated a film.", "lab_check": "Against the largest principal values at ten nuclei, of interstitial Zn in ZnSe, H in CaF₂, muonium in MgO and the radicals ZnH, GaO and InO, HSE06's median miss was 5%, with eight within 30%, which passes our bars of 15% and three quarters. r²SCAN's was 5%, and LAK's 6%. But the only Ga and In among them, in GaO and InO, were 46 and 68% too small in HSE06, 30 and 44% in r²SCAN, and 10 and 12% in LAK. We found no measured coupling of a vacancy, or in a film.", "series": "Hyperfine couplings: added H atoms in amorphous In–Ga–Zn oxide (In:Ga:Zn = 2:1:3)", "cell": {"name": "cell 7, site 161", "atoms_with_no_defect": "In24 Ga12 Zn36 O90", "side_Å": 12.76, "film's_density_g/cm³": 6.06}, "charge": "0", "hydrogen_is": "H on metal", "about_this_form": ["This form is a minimum in r²SCAN, but not in HSE06. Relaxing it in HSE06 in our DFT code led to another structure, with a move of 1.6 Å and a formation energy about 2.3 eV lower, whose highest electron lies in the conduction band. All values here, HSE06's included, are at r²SCAN's structure."], "electrons": "one fewer than O²⁻, OH⁻, H⁻ and H₂ need, as with a neutral H atom or a hole on O", "spin's_spread": {"r²SCAN": 0.04, "LAK": 0.041, "HSE06": 0.036}, "atom_with_the_most_spin_in_its_sphere": {"r²SCAN": "H 162", "LAK": "H 162", "HSE06": "H 162"}, "nuclei,_which_are_any_H_and_the_atoms_with_the_most_spin_or_contact_density": [{"nucleus": "¹H of atom 162", "neighbours_(and_how_many_O_each_metal_has)": "Zn at 1.83 Å (4 O), Zn at 1.88 Å (4 O); nearest O at 2.20 and 2.26 Å", "spin_in_s,_p_and_d": {"r²SCAN": "0.239 0.001 0.000", "LAK": "0.240 0.001 0.000", "HSE06": "0.262 0.001 0.000"}, "isotropic_coupling_MHz": {"r²SCAN": 929, "LAK": 929, "HSE06": 1000}, "principal_values_MHz": {"r²SCAN": [928, 929, 930], "LAK": [927, 929, 930], "HSE06": [999, 1000, 1001]}}, {"nucleus": "¹⁷O of atom 75", "neighbours_(and_how_many_O_each_metal_has)": "Zn at 1.91 Å (5 O), Zn at 2.01 Å (4 O), Zn at 2.04 Å (5 O), Zn at 2.09 Å (4 O)", "from_the_defect_Å": 2.38, "in_the_perfect_film": "Zn at 1.95 Å (5 O), Zn at 1.98 Å (4 O), Zn at 2.02 Å (4 O), Zn at 2.05 Å (5 O)", "moved_from_there_Å": 0.15, "spin_in_s,_p_and_d": {"r²SCAN": "0.007 0.093 0.000", "LAK": "0.007 0.097 0.000", "HSE06": "0.007 0.095 0.000"}, "isotropic_coupling_MHz": {"r²SCAN": -57.9, "LAK": -59.7, "HSE06": -56.6}, "principal_values_MHz": {"r²SCAN": [-40.1, -40.2, -93.4], "LAK": [-42.6, -42.7, -94.0], "HSE06": [-38.1, -38.1, -93.5]}}, {"nucleus": "¹⁷O of atom 121", "neighbours_(and_how_many_O_each_metal_has)": "Ga at 1.83 Å (4 O), Zn at 1.95 Å (4 O), In at 2.10 Å (6 O); H at 2.20 Å", "from_the_defect_Å": 2.2, "in_the_perfect_film": "Ga at 1.82 Å (4 O), Zn at 1.94 Å (4 O), In at 2.09 Å (6 O)", "moved_from_there_Å": 0.03, "spin_in_s,_p_and_d": {"r²SCAN": "0.003 0.090 0.000", "LAK": "0.004 0.096 0.000", "HSE06": "0.003 0.085 0.000"}, "isotropic_coupling_MHz": {"r²SCAN": -24.8, "HSE06": -21.4}, "principal_values_MHz": {"r²SCAN": [-6.9, -7.0, -60.5], "LAK": [-12.5, -12.7, -66.0], "HSE06": [-4.3, -4.5, -55.3]}}, {"nucleus": "⁶⁷Zn of atom 60", "neighbours": "O at 1.91, 1.98, 2.02 and 2.09 Å; H at 1.83 Å; nearest metal Zn at 2.87 Å", "from_the_defect_Å": 1.83, "in_the_perfect_film": "O at 1.89, 1.97, 1.99 and 2.02 Å; nearest metal Zn at 3.03 Å", "moved_from_there_Å": 0.09, "spin_in_s,_p_and_d": {"r²SCAN": "-0.005 0.004 0.050", "LAK": "-0.005 0.003 0.053", "HSE06": "-0.004 0.006 0.042"}, "isotropic_coupling_MHz": {"r²SCAN": -23.3, "LAK": -24.3, "HSE06": -22.2}, "principal_values_MHz": {"r²SCAN": [-9.3, -26.9, -33.8], "LAK": [-9.5, -28.0, -35.2], "HSE06": [-8.7, -26.2, -31.8]}}, {"nucleus": "⁶⁷Zn of atom 44", "neighbours": "O at 1.95, 1.98, 2.01 and 2.06 Å; H at 1.88 Å; nearest metal Zn at 2.87 Å", "from_the_defect_Å": 1.88, "moved_from_there_Å": 0.11, "spin_in_s,_p_and_d": {"r²SCAN": "-0.008 0.003 0.042", "LAK": "-0.008 0.002 0.044", "HSE06": "-0.007 0.005 0.036"}, "isotropic_coupling_MHz": {"r²SCAN": -35.0, "LAK": -34.1, "HSE06": -34.6}, "principal_values_MHz": {"r²SCAN": [-23.2, -37.5, -44.4], "LAK": [-21.9, -36.7, -43.7], "HSE06": [-23.1, -37.4, -43.2]}}, {"nucleus": "⁶⁷Zn of atom 57", "neighbours": "O at 1.89, 1.95, 2.05 and 2.13 Å; nearest metal Ga at 2.75 Å", "from_the_defect_Å": 2.56, "in_the_perfect_film": "O at 1.89, 1.94, 2.04 and 2.15 Å; nearest metal Ga at 2.73 Å", "moved_from_there_Å": 0.03, "spin_in_s,_p_and_d": {"r²SCAN": "-0.002 -0.002 0.000", "LAK": "-0.002 -0.003 0.000", "HSE06": "-0.002 -0.002 0.000"}, "isotropic_coupling_MHz": {"r²SCAN": -8.3, "LAK": -8.9, "HSE06": -8.1}, "principal_values_MHz": {"r²SCAN": [-8.2, -8.3, -8.4], "LAK": [-8.7, -8.9, -9.1], "HSE06": [-8.1, -8.1, -8.2]}}, {"nucleus": "¹¹⁵In of atom 11", "neighbours": "O at 2.10, 2.12, 2.17, 2.23, 2.26 and 2.35 Å; nearest metal In at 3.21 Å", "from_the_defect_Å": 3.12, "in_the_perfect_film": "O at 2.09, 2.12, 2.17, 2.23, 2.26 and 2.35 Å; nearest metal In at 3.21 Å", "moved_from_there_Å": 0.02, "spin_in_s,_p_and_d": {"r²SCAN": "-0.001 -0.001 0.000", "LAK": "-0.001 -0.001 0.000", "HSE06": "-0.001 -0.001 0.000"}, "isotropic_coupling_MHz": {"r²SCAN": -25.7, "LAK": -29.9, "HSE06": -23.4}, "principal_values_MHz": {"r²SCAN": [-24.8, -25.7, -26.6], "LAK": [-28.7, -29.8, -31.2], "HSE06": [-22.6, -23.3, -24.1]}}], "ESR_pattern's_standard_deviation_mT": {"whole": {"r²SCAN": 16.9, "LAK": 17.0, "HSE06": 18.1}, "without_the_nucleus_that_adds_most": {"r²SCAN": 3.4, "LAK": 3.9, "HSE06": 3.1}}, "run_times": ["r²SCAN single point with spin, and hyperfine couplings, in VASP (163 atoms): 2,464 s on 16 vCPUs (AMD EPYC).", "LAK single point with spin, and hyperfine couplings, in VASP (163 atoms): 2,050 s on 16 vCPUs (AMD EPYC).", "HSE06 single point with spin, and hyperfine couplings, in VASP (163 atoms): 4,387 s on 32 vCPUs (AMD EPYC)."]}